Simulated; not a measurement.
{"formula": "Sr2NiRhGe2", "space_group": "Ibam", "property": "electric field gradients and quadrupole couplings", "method": {"name": "r²SCAN+rVV10", "program": "our DFT code", "known_error": "In our tests on 74 crystals, 83 quadrupole couplings of various elements lay typically 10% from the measured ones, and within 25% four times in five, though small ones can be far off."}, "notes": ["The gradients are for atoms at rest. Vzz is the tensor's principal value of largest size. A coupling is the size of eQVzz/h, for the isotope's tabulated quadrupole moment Q (Stone, IAEA, INDC(NDS)-0833, 2021).", "The gradient at Ni is less sure than the known error says. In our repeats of gradients over 0.3 × 10²¹ V/m² that passed our other checks, our DFT code's and VASP's sizes differed by over a quarter at 17 of 48 sites of Ni and 12 of 44 of Ir, against 4% of all others."], "caution": "Some of these results are doubtful; see the notes after them.", "structure": {"cell": {"a": 5.652, "b": 17.625, "c": 5.815}, "sites": [["Sr", "8j", 0.2477, 0.3472, 0], ["Ni", "4a", 0, 0, 0.25], ["Rh", "4b", 0.5, 0, 0.25], ["Ge", "8j", 0.2385, 0.0735, 0]], "relaxed_in": "r²SCAN+rVV10", "starting_structure": "a calculated one from the Alexandria database"}, "values": {"sites": {"Sr": {"Vzz_1e21_V_per_m2": -3.56, "asymmetry": 0.22, "isotope": "87Sr", "quadrupole_coupling_size_MHz": 26.2, "highest_NQR_line_MHz": 4.36}, "Ni": {"Vzz_1e21_V_per_m2": 1.73, "asymmetry": 0.94, "isotope": "61Ni", "quadrupole_coupling_size_MHz": 6.76, "highest_NQR_line_MHz": 3.85}, "Rh": {"Vzz_1e21_V_per_m2": 2.07, "asymmetry": 0.77}, "Ge": {"Vzz_1e21_V_per_m2": 2.72, "asymmetry": 0.12, "Vzz_axis": "at 43° to its shortest bond (to Ni)", "isotope": "73Ge", "quadrupole_coupling_size_MHz": 12.9, "highest_NQR_line_MHz": 2.14}}}, "ground_state": {"method": "r²SCAN+rVV10", "program": "our DFT code", "energy_above_hull_meV_per_atom": 48, "magnetic_order": "none"}, "notes_on_the_results": {"notes": ["Among the atoms of Ge, Vzz lies along 2 different directions.", "By Löwdin's projections, Ge's p orbital along the axis of Vzz holds 1.02 electrons, and the two across it 1.01 each on average. These counts move charge from anions to cations, so they compare only between sites with like neighbours, and to about 0.03 electron. In our tests an imbalance of under 0.2 electron followed the gradient poorly.", "At Sr, Ni and Rh, a coarser mesh of k-points may change the gradient by up to a quarter, or by 0.04 × 10²¹ V/m² where it is small.", "Where the asymmetry is near 1, Vzz's sign and axis say little."]}, "run_times": {"this_property": ["Our DFT code, r²SCAN+rVV10 single point with electric field gradients, 2 runs (12 atoms): 22 s (288 k-points) and 50 s (720 k-points) on 16 vCPUs (Intel Xeon).", "Our DFT code, r²SCAN+rVV10 single point (12 atoms, 288 k-points): 26 s on 16 vCPUs (Intel Xeon).", "Together these used 26 vCPU-minutes."]}}